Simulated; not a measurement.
{"formula": "Sr2MgPt2Sn3", "space_group": "Cm", "property": "optical response and colour of a metal", "method": {"name": "r²SCAN", "program": "dft", "known_error": "In our tests on 21 metals, its reflectance near 633 nm missed the measured one by 4 percentage points in the median, but by 19 to 28 in copper, TiN and AuAl₂, and in an earlier test by 38 in VN."}, "notes": ["The spectrum is that of independent particles, without local fields or spin–orbit coupling. The free electrons' damping isn't calculated, but taken as 0.1 eV. The transitions between bands are smeared by 0.1 eV, and their lifetimes, which would smooth peaks and dips, are left out.", "A reflectance is a flat surface's at normal incidence, and the colour is that of its mirror reflection in daylight. They and ε are means over polarisations. The film is free-standing and has that mean ε, and the sunlight is AM1.5G. The sphere is far smaller than the wavelength, and a value for a range is a mean over photon energy.", "The lowest plasmon is taken as the first energy at which ε₁ rises through zero with an ε₂ under 2, or under 5 if that zero is sharp. The strongest peak of energy loss can lie far higher. Over 8 eV ε₁ often grazes zero, so the plasmon can be many eV wide, and another zero could have counted. Its energy hasn't been tested against measurement."], "structure": {"cell": {"a": 11.552, "b": 4.448, "c": 7.654, "beta": 91.08}, "sites": [["Sr", "2a", 0, 0, 0], ["Sr", "2a", 0.1211, 0, 0.4959], ["Mg", "2a", 0.3892, 0, 0.3033], ["Pt", "2a", 0.2789, 0, 0.9876], ["Pt", "2a", 0.847, 0, 0.5009], ["Sn", "2a", 0.4131, 0, 0.6918], ["Sn", "2a", 0.7109, 0, 0.7961], ["Sn", "2a", 0.7157, 0, 0.1948]], "relaxed_in": "r²SCAN", "starting_structure": "a calculated one from the Open Quantum Materials Database"}, "values": {"unscreened_plasma_energy_of_free_electrons_eV": 3.49, "least_unscreened_plasma_energy_over_polarisations_eV": 2.91, "polarisation_of_plasmon_and_onset": "in the direction in which the crystal conducts best", "lowest_plasmon_eV": 12.38, "interband_onset_eV": null, "reflectance_percent": {"450 nm": 47, "550 nm": 48, "633 nm": 49, "650 nm": 49}, "permittivity_at_633_nm": {"ε1": 0.47, "ε2": 16}, "interband_ε2": {"0.5 eV": 47, "0.75 eV": 43, "1 eV": 30, "1.25 eV": 19, "1.5 eV": 19, "2 eV": 15, "3 eV": 12, "5 eV": 5.8}, "colour_CIELAB": {"L*": 75, "a*": 0, "b*": 1, "C*": 1}, "sunlight_absorbed_by_an_opaque_piece_percent": 46, "daylight_through_a_10_nm_film_percent": 30, "width_of_hyperbolic_range_eV": 0.0, "absorption_of_a_small_sphere_in_water_um2_per_um3": {"400 to 700 nm": 18, "700 to 1350 nm": 6.9}, "mean_interband_ε2_from_800_to_2500_nm": 30}, "ground_state": {"method": "r²SCAN", "program": "dft", "energy_above_hull_meV_per_atom": 24, "magnetic_order": "none"}, "notes_on_the_results": {"notes": ["The free electrons' plasma energy is 3.49 eV (4.4 along b, 3.0 at 40° from c and 2.9 at 39° from a). The plasmon is given for light polarised in the direction in which the crystal conducts best. That polarisation's ε₁ first rises through zero at 1.88 eV, but with an ε₂ of 13 that is too damped to count as a plasmon. The lowest zero that is sharp, or has little loss, is the plasmon at 12.38 eV.", "For light polarised in the direction in which the crystal conducts best, the ε₂ of the transitions between bands is already over 1 at 0.3 eV, the lowest energy that is looked at, so no onset is given. A clear window, in which it stays under 1 just above the plasmon, is looked for only where the plasmon lies under 5 eV.", "At 633 nm, by axis, ε is −1.7 + 17i at 18° from c, 0.11 + 13i along b and 3.0 + 17i at 19° from a. Depending on the polarisation, the reflectance runs from 46 to 51%, a contrast of 4 points by the unrounded values.", "The absorption of a small sphere of it in water has no strong, clear peak between 0.5 and 5 eV, but rises to 78 μm² per μm³ by 5 eV. The sphere's plasmon needs ε₁ near −3.5 and a small ε₂.", "From 4.09 eV to 5.98 eV, ε₁ is negative for one polarisation and positive for another, and that is the widest of several such stretches. But to count as hyperbolic it has to be larger in size than ε₂ in both, and no such range is 0.05 eV wide. Within that stretch it comes nearest at 5.20 eV, where ε is −2.2 + 5.0i perpendicular to the ab plane and 0.82 + 5.6i along a."]}, "run_times": {"this_property": ["r²SCAN single point with independent-particle optics (8 atoms, 320 k-points, 80-point k-mesh for the optics, 130 bands, k·p interpolation between the k-points): 2.0 min on 4 vCPUs (AMD EPYC)."]}}